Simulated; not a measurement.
{"formula": "Lu3B5O12", "space_group": "Pmna", "property": "point defect", "of": {"defect": "N on O's site", "site": ["O", "4g", 0.25, 0.66, 0.25]}, "method": {"name": "r²SCAN supercell at one k-point, searched from several starting structures in PBEsol, relaxed in VASP, given its energies by single points in our DFT code, corrected for its size, and set against HSE06's band edges", "program": "VASP 6.6.1 for the supercells' structures, with our DFT code for their energies, our DFT code for the band edges and the permittivity, and pydefect 0.10.1 for the correction", "known_error": "Twenty-four acceptors' levels were 0.26 eV from measured ones on average, and mostly too deep; formation energies were 0.5 eV off for Schottky and Frenkel pairs, nearly all in halides, and a like calculation of neutral oxygen vacancies was 0.8 eV off. All those tests but the oxygen vacancies' had VASP's energies for the supercells, and not our DFT code's. The cells weren't relaxed again in our DFT code, which would usually change the energies only slightly. A capture's relaxation and emission peak are more sensitive to that."}, "notes": ["The remaining notes are on the crystal's structure and ground state.", "The measured crystal that matches it was made under high pressure, and may be only metastable at normal pressure.", "The gap in r²SCAN is typically 20 to 30% too narrow, by our tests."], "caution": "Some of these results are doubtful; see the notes after them.", "structure": {"cell": {"a": 12.728, "b": 4.573, "c": 12.424}, "sites": [["Lu", "4e", 0.1322, 0, 0], ["Lu", "8i", 0.1354, 0.0028, 0.3064], ["B", "4f", 0.3384, 0.5, 0], ["B", "4h", 0, 0.4575, 0.3736], ["B", "4h", 0, 0.4628, 0.1492], ["B", "8i", 0.2019, 0.4677, 0.8491], ["O", "4g", 0.25, 0.66, 0.25], ["O", "4h", 0, 0.2394, 0.6398], ["O", "4h", 0, 0.242, 0.0697], ["O", "4h", 0, 0.3043, 0.2613], ["O", "8i", 0.0949, 0.3396, 0.855], ["O", "8i", 0.0959, 0.335, 0.4257], ["O", "8i", 0.2041, 0.2215, 0.1517], ["O", "8i", 0.2331, 0.3087, 0.5644]], "relaxed_in": "r²SCAN", "starting_structure": "a measured one from the Crystallography Open Database"}, "values": {"host_band_gap_eV": 7.17, "stable_charges": [0, -1], "further_charges_may_be_stable": true, "transition_levels": [{"charges": "0/-1", "above_valence_band_eV": 2.04, "below_conduction_band_eV": 5.13}], "formation_energy_with_fermi_level_at_valence_band_top_eV": {"0": 2.98, "-1": 5.02}, "formation_energy_with_fermi_level_in_mid_gap_eV": 1.44, "growth_for_these_energies": {"favours_the_defect": "most", "chemical_potentials_from_elements_at_0_K_eV": {"N": -1.03, "O": -3.17}, "in_equilibrium_with": ["N₂ gas at 1000 K and 1 bar", "solid LuBO₃ (structure by analogy)", "solid BN from the Materials Project"]}, "unpaired_electrons": {"0": 1, "-1": 0}, "capture_of_a_carrier": {"charge_before": 0, "captures": "electron", "zero_phonon_line_eV": 5.13, "relaxation_energy_eV": 1.05, "mean_phonon_energy_meV": 103, "huang_rhys_factor": 10.2, "classical_barrier_to_nonradiative_capture_eV": 3.93, "emission_peak_if_radiative_eV": 4.07, "emission_width_at_300_K_eV": 0.79}}, "ground_state": {"method": "r²SCAN", "program": "our DFT code", "energy_above_hull_meV_per_atom": 0, "magnetic_order": "none"}, "notes_on_the_results": {"notes": ["Charges from +1 to −1 were calculated, in a supercell of 160 atoms whose images lie 9.1 Å apart. There, at one mean-value k-point, away from Γ, VASP relaxed ten defect structures with PBEsol, and then, with r²SCAN, the best at each charge that the defect held. A relaxation stops, often at its first step in the second functional, once it is predicted to gain under 4 meV more in the first or 8 meV in the second, and that gain is counted. One that runs out of steps may have up to 50 meV left. The size correction (after Kumagai and Oba) uses a static permittivity of 9.6 to 10.1 by axis. Of three sites it is on the one that is lowest at a charge of −1, by 0.11 and 1.48 eV in PBEsol. Its other charges were started only there, and on another site its levels may differ. Of the eight sites that O has, only three were calculated.", "Aligned by the mean electrostatic potential, HSE06's valence-band top lies 0.87 eV below r²SCAN's, and its conduction-band bottom 0.42 eV above r²SCAN's, whose gap is 5.88 eV with the supercell's settings. Unless it is said below, a deep level stays put while those edges move, so its depth changes by that edge's shift.", "The formation energies and levels are from single points in our DFT code with r²SCAN, at the same k-point, on the structures that VASP relaxed: the perfect cell's and the defect's at charges of +1, 0 and −1. The elements' energies are our DFT code's too, as the chemical potentials are. The structures, the spins, the orbitals that decide which states count and the relaxation that follows a capture are VASP's. So are r²SCAN's own gap and band edges above, and the energy by which the perfect crystal traps a carrier, which therefore compares only roughly with the energies here.", "At a charge of −1, it has 2 B at 1.44 Å and 2 Lu at 2.21 Å, where O had 2 B at 1.49 Å and 2 Lu at 2.25 Å. At a charge of 0, with one unpaired electron and 56% of the atoms' spin on one N, it has 2 B at 1.49 Å and 2 Lu at 2.29 Å, where O had 2 B at 1.49 Å and 2 Lu at 2.25 Å. At a charge of +1, it has 2 B at 1.50 Å and 2 Lu at 2.30 Å, where O had 2 B at 1.49 Å and 2 Lu at 2.25 Å.", "At a charge of 0 the defect can capture an electron from the conduction-band bottom, which frees 5.13 eV. The atoms then move, by 2.0 amu^½ Å in mass-weighted distance, and give 1.05 eV to phonons, so the emission peaks at 4.07 eV. Of that relaxation, 0.31 eV is the correction for the cell's size, mostly for the ions' polarisation beyond it. The motion and its forces are only those within the cell. By the forces that set off that motion, the phonons' mean energy is 103 meV, and so the Huang–Rhys factor is 10. That makes the band 0.78 eV wide at half its height in the cold, and 0.79 eV at 300 K. The two states' parabolas cross 3.9 eV up, which is the classical barrier to capture without light. Any error in HSE06's gap passes into these energies. Stiff modes rule the phonons' mean energy, so the Huang–Rhys factor is a lower bound. The electron is taken from its band's edge, though by this method it first traps itself in this crystal, by 0.30 eV, which would lower the zero-phonon line by as much. In our tests in GaN, this method's emission peaks were 0.15 to 0.9 eV too low.", "At a charge of +1, but for the move of the valence-band top to HSE06's, holes are bound hardly more deeply than in the perfect crystal, if at all, and may lie on the host. So that charge isn't counted. Whether a charge more positive than 0 is stable isn't known, since that turns on an energy that this method can't give.", "These numbers aren't settled, and are only for information. With the Fermi level at the valence-band top, the formation energy came out at 2.55 eV at a charge of +1. Counted from the valence-band top, the runs put the level (+1/0) at 0.43 eV.", "N₂ and O₂ are taken as no richer than at 1000 K and 1 bar, and all else is at 0 K. With the Fermi level less than 2.14 eV below the conduction-band bottom its energy is below zero, so it would form until it had pushed the Fermi level back.", "Only the nearest neighbours are listed, so longer bonds may be left out. HSE06 often makes so wide a gap too narrow, by a few tenths of an eV or, in the widest, by over 2 eV, so levels may lie further from one edge or both than is given, and one just inside the true gap may be missed. The edges' error also passes into the formation energies of charged states, and of those with a shallow or localised carrier."]}, "run_times": {"this_property": ["Our DFT code, r²SCAN single point (80 atoms, 12 k-points): 9 s on 16 vCPUs (AMD EPYC).", "Our DFT code, HSE06 single point with band energies (80 atoms, 8 k-points, bands at 2 k-points): 5.3 min on 32 vCPUs (Intel Xeon).", "Our DFT code, r²SCAN single point with band energies (80 atoms, 32 k-points, bands at 4 k-points): 22 s on 16 vCPUs (AMD EPYC).", "Our DFT code, r²SCAN DFPT Γ-point phonons, permittivity and Born charges with their ground state (80 atoms, 12 k-points, further k-points of its own for the field's response): 4.2 min on 16 vCPUs (AMD EPYC).", "pydefect, finite-size charge corrections, 12 runs: 2 to 3 s each on 4 vCPUs, summing to 30 s.", "Our DFT code, r²SCAN single point, 4 runs (160 atoms, 1 k-point): from 1.8 min (charged cell) to 4.5 min (spin-polarised) on 4 vCPUs (Intel Xeon), summing to 13 min.", "Its runs, timed or not, include those on the perfect crystal, and any on an element, but not those behind its hull of competing phases."]}}